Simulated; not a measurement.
{"title": "Later ligand exchange, on hydroxylated α-Al₂O₃(0001), with 15.3 bridging OH per nm²: first SiCl₄ binds at O–H and loses Cl as HCl; then the grafted group loses Cl as HCl to another O–H; and in this step the grafted group loses Cl as HCl to another O–H", "sort": "later ligand exchange", "process": "Steps of this sort occur in a precursor's half-cycle of atomic layer deposition. These molecules and this surface are one of many combinations that were calculated for comparison, and need not be a working process.", "equation": "O–H* + (O)₂SiCl₂* → (O)₃SiCl* + HCl", "notation": "A star marks what is bound to the surface. The atoms before a grafted atom count the surface's hydrogens that its ligands have taken, and it may be bonded to more.", "surface": "hydroxylated α-Al₂O₃(0001), with 15.3 bridging OH per nm², carrying the product of O–H* + SiCl₄ → O–SiCl₃* + HCl, and then of O–H* + O–SiCl₃* → (O)₂SiCl₂* + HCl. Its Si atom is bonded to two O of the face's own", "molecules": ["SiCl₄, silicon tetrachloride", "HCl, hydrogen chloride"], "series": [{"series": "on several surfaces: first SiCl₄ binds at X–H and loses Cl as HCl; then the grafted group loses Cl as HCl to another X–H; and in this step the grafted group loses Cl as HCl to another X–H", "what_changes": "the surface", "here": "hydroxylated α-Al₂O₃(0001), with 15.3 bridging OH per nm²"}, {"series": "on hydroxylated α-Al₂O₃(0001), with 15.3 bridging OH per nm²: first MCl₄ binds at O–H and loses Cl as HCl; then the grafted group loses Cl as HCl to another O–H; and in this step the grafted group loses Cl as HCl to another O–H", "what_changes": "the central atom M", "here": "Si"}, {"series": "on hydroxylated α-Al₂O₃(0001), with 15.3 bridging OH per nm²: first SiL₄ binds at O–H and loses L as HL; then the grafted group loses L as HL to another O–H; and in this step the grafted group loses L as HL to another O–H", "what_changes": "the ligand L", "here": "Cl"}, {"series": "on hydroxylated α-Al₂O₃(0001), with 15.3 bridging OH per nm²: first a precursor of Si binds at O–H and loses Cl as HCl; then the grafted group loses Cl as HCl to another O–H; and in this step the grafted group loses Cl as HCl to another O–H", "what_changes": "the rest of the precursor", "here": "SiCl₄"}, {"series": "on hydroxylated α-Al₂O₃(0001), with 15.3 bridging OH per nm²: SiCl₄ loses one Cl after another, the first as it arrives from the gas", "what_changes": "the number of ligands already lost", "here": 2}], "method": {"slab": "The slab was cut from the bulk crystal, with 4 Al–O₃–Al layers, of which the lowest is held. Each outer Al was replaced by three H. Its back is bare and relaxed. The cell has r²SCAN+rVV10's own lattice constants. For this record DFT relaxed all but the 35 held atoms of the slab's 155 (Al₄₉SiH₁₉O₈₄Cl₂), in a periodic cell of 12.58 by 12.58 Å at 120° (1.37 nm²) that is 22.5 Å high. Any DFT that went into making the slab beforehand, as for its lattice constants, was done in our DFT code, another plane-wave PAW code.", "dft": "Plane-wave PAW DFT in VASP 6.6.1, with a cutoff of 500 eV, the Γ point alone, Gaussian smearing of 0.01 eV and a dipole correction. Each gas is one molecule in a box, at the same cutoff. The PAW datasets are VASP's Al, Cl_h, H_GW, O_GW_new and Si, whose projectors are applied in real space on slabs. Structures were converged on r²SCAN+rVV10's own forces, to 0.03 eV/Å unless a doubt says otherwise, by our optimiser, in which a learned potential only chooses the next point. Each energy is then a single point from a fresh start, with its total moment held at a whole number. Where a closed shell on a slab had orbitals that polarise easily, or a narrow gap, a start with opposed moments was tried too, and a triplet if that won, if the gap was narrow or, in r²SCAN+rVV10, if one atom had filled and empty levels close together. A molecule with a small gap was tried at other total moments. Other methods began from r²SCAN+rVV10's moments, and on a slab kept an open shell's total. The lowest state is given, and that search can miss a lower one. The values in HSE06-D3(BJ), rev-vdW-DF2 and RPBE are such single points on r²SCAN+rVV10's structures, and not those methods' own minima or saddles. RPBE has no dispersion term, so can put a state that dispersion binds, as it does a large adsorbed molecule, far too high. Short launches in RPBE start each run, seed its spins, and print the charges of r²SCAN+rVV10's orbitals, which they then hold still. Their energies and forces, of which VASP can warn, aren't used.", "search": "Paths were searched with the potential PET-MAD (PET-MAD-S 1.6, learned from r²SCAN without spin), with D3(BJ) added. From 18 choices of reacting atoms it relaxed 202 poses with the bonds half made, tried to climb from 19 of them to saddles, and drove the bonds from 20 other starts, and found 34 paths, repeats included. The choices were of these sorts: at an OH bonded to two Al, with that group's own hydrogen; at an OH bonded to two Al, with the proton of a neighbour, an OH bonded to two Al. A second learned potential made 135 further searches for saddles. 8 of the lowest paths were then tried in DFT. The record gives one that runs downhill from the gas if there is one, and otherwise the lowest, preferring those without side reactions. Each saddle has a negative curvature in DFT, and was followed down on both sides. A lower path, or another reaction altogether, may exist.", "zero_point_terms": "They are harmonic, from the vibrations of 9 atoms at and around the reacting bonds, with all the others held. Each is for r²SCAN+rVV10's own states, and needn't suit a method whose value is between others. DFT's are from central differences of 0.03 Å, which soften the turning of an X–H, so that a free H₂'s or HF's reads up to about 200i cm⁻¹. "}, "known_errors": ["This sort of step missed our check against measurements. Against 4 measured apparent activation energies, of silanes with silica's OH and of water with Al–CH₃, with zero-point terms added, r²SCAN+rVV10 was off by 0.27 eV on average (31% of their mean size), and too low in 2. On the same structures the error was 0.26 eV (30%) in HSE06-D3(BJ), 0.28 eV (33%) in rev-vdW-DF2, 0.48 eV (56%) in RPBE. Of 5 differences over 0.3 eV between those cases, r²SCAN+rVV10 had the right sign in 3, and was off by 0.45 eV (55%) on average. One reference was measured in supercritical CO₂, and one is our slope through two measured rates. No barrier of a metal precursor, or on a nitride, was checked. As a rough test of energies, one molecule's ligand exchanges in r²SCAN+rVV10 released this share of a whole cycle's measured heat, which includes the film's condensation: 72% for Al₂O₃. These checks, and any counts of repeated searches, are from calculations in our DFT code, another code. On our DFT code's structures for 81 cases, VASP's barriers and energies differed from that code's by a mean 0.016 eV in r²SCAN+rVV10 (1.4% of their mean size), by 0.009 eV or less in HSE06-D3(BJ) and RPBE (under 1%), and by 0.031 eV in rev-vdW-DF2 (3%). In the 38 quickest of 64 cases that were repeated whole, r²SCAN+rVV10's values differed by a median 0.013 eV (1%). But three of those searches ended with another path or site, and had values up to fourfold, or 1.5 eV, apart.", "In 97 random steps of this kind, searched with one potential, a second search with twice the tries found a path more than 0.1 eV lower, or one with no barrier, in 16, where barriers averaged 0.9 eV. Three slower ones hadn't ended, and neither search can find a mechanism that wasn't among its routes.", "In our DFT code, a finer k-mesh moved barriers and reaction energies by under 0.01 eV on average (under 1%), and by 0.17 eV at most.", "Energies are electronic ones, extrapolated to no smearing, with no zero-point, thermal or entropy terms and no spin–orbit coupling. They hold for this slab and coverage, and the slab's size wasn't varied for this case."], "doubts": ["Some of these results are doubtful; see the notes after them."], "reacting_bonds": {"site_and_mechanism": "at an OH bonded to two Al, with that group's own hydrogen", "bonds_to_form": ["H140–Cl154", "Si153–O121"], "bonds_to_break": ["O121–H140", "Si153–Cl154"]}, "outcome": "Three saddles were found on the path. The path's largest rise is from the surface before the step to the products apart.", "values": [{"quantity": "barrier", "definition": "The energy of saddle 2 less that of the surface before the step. It's the path's largest rise from a minimum to a later saddle.", "eV": {"r²SCAN+rVV10": 0.42, "HSE06-D3(BJ)": 0.39, "rev-vdW-DF2": 0.38, "RPBE": 0.31}, "agreement": "The slab's 3 methods with dispersion span 0.04 eV, or 10% of r²SCAN+rVV10's value.", "zero_point_term_to_add_eV": {"r²SCAN+rVV10": -0.03}}, {"quantity": "reverse barrier", "definition": "The energy of saddle 2 less that of the path's end. It's the largest such rise on the way back from the path's end.", "eV": {"r²SCAN+rVV10": 0.23, "HSE06-D3(BJ)": 0.22, "rev-vdW-DF2": 0.23, "RPBE": 0.35}, "agreement": "The slab's 3 methods with dispersion span 0.01 eV, or 4% of r²SCAN+rVV10's value.", "zero_point_term_to_add_eV": {"r²SCAN+rVV10": 0.09}}, {"quantity": "largest rise", "definition": "Each method's own largest rise from one state to a later one, between the reactants and the products, among the states that it calculated. In r²SCAN+rVV10 it's from the surface before the step to the products apart.", "eV": {"r²SCAN+rVV10": 0.67, "HSE06-D3(BJ)": 0.65, "rev-vdW-DF2": 0.58, "RPBE": 0.31}, "agreement": "The slab's 3 methods with dispersion span 0.09 eV, or 13% of r²SCAN+rVV10's value.", "zero_point_term_to_add_eV": {"r²SCAN+rVV10": -0.16}}, {"quantity": "reaction energy", "definition": "The energy of the products apart less that of the surface before the step. It's negative where the step releases energy. The surface after was relaxed from this path's end, and may not be in its lowest form.", "eV": {"r²SCAN+rVV10": 0.67, "HSE06-D3(BJ)": 0.65, "rev-vdW-DF2": 0.58, "RPBE": -0.01}, "agreement": "The slab's 3 methods with dispersion agree on the sign, and span 0.09 eV, or 13% of r²SCAN+rVV10's value.", "zero_point_term_to_add_eV": {"r²SCAN+rVV10": -0.16}}, {"quantity": "reaction energy before anything leaves", "definition": "The energy of the path's end less that of the surface before the step.", "eV": {"r²SCAN+rVV10": 0.19, "HSE06-D3(BJ)": 0.17, "rev-vdW-DF2": 0.15, "RPBE": -0.05}, "agreement": "The slab's 3 methods with dispersion agree on the sign, and span 0.04 eV, or 21% of r²SCAN+rVV10's value. RPBE, without dispersion, has the opposite sign to r²SCAN+rVV10.", "zero_point_term_to_add_eV": {"r²SCAN+rVV10": -0.12}}, {"quantity": "desorption energy of what leaves", "definition": "The energy of the products apart less that of the path's end. It includes the surface's relaxation afterwards, and no barrier to it was searched for.", "eV": {"r²SCAN+rVV10": 0.47, "HSE06-D3(BJ)": 0.48, "rev-vdW-DF2": 0.44, "RPBE": 0.04}, "agreement": "The slab's 3 methods with dispersion agree on the sign, and span 0.04 eV, or 9% of r²SCAN+rVV10's value. RPBE, without dispersion, has the same sign as r²SCAN+rVV10.", "zero_point_term_to_add_eV": {"r²SCAN+rVV10": -0.04}}], "rate_constants": {"about": "log₁₀ of rates in s⁻¹ over one saddle at one site, by harmonic transition-state theory. Each takes its method's energies, and r²SCAN+rVV10's quantum vibrations of the atoms that the zero-point terms cover, with those under 50 cm⁻¹ raised to that. The spread is that of the methods with dispersion. It isn't the whole error, since tunnelling, other paths, anharmonic motion and the other atoms' entropy are left out. None is given where a barrier is too low for the theory, or from a molecule that the method binds by under 3kT. They haven't been checked against measurements, and aren't rates of growth or etching.", "tables": [{"of": "From the surface before the step over saddle 2. The products lie above this saddle, so the whole step can be far slower.", "rates": [{"celsius": 100, "log10_per_second": {"r²SCAN+rVV10": 7.2, "HSE06-D3(BJ)": 7.6, "rev-vdW-DF2": 7.8, "RPBE": 8.7}, "spread_in_decades": 0.6}, {"celsius": 200, "log10_per_second": {"r²SCAN+rVV10": 8.4, "HSE06-D3(BJ)": 8.7, "rev-vdW-DF2": 8.8, "RPBE": 9.6}, "spread_in_decades": 0.4}, {"celsius": 300, "log10_per_second": {"r²SCAN+rVV10": 9.1, "HSE06-D3(BJ)": 9.4, "rev-vdW-DF2": 9.5, "RPBE": 10.1}, "spread_in_decades": 0.4}, {"celsius": 400, "log10_per_second": {"r²SCAN+rVV10": 9.6, "HSE06-D3(BJ)": 9.8, "rev-vdW-DF2": 9.9, "RPBE": 10.5}, "spread_in_decades": 0.3}]}, {"of": "Backwards from the path's end over saddle 2. The molecule can desorb instead, so this doesn't rank gases by how readily they react.", "rates": [{"celsius": 100, "log10_per_second": {"r²SCAN+rVV10": 7.6, "HSE06-D3(BJ)": 7.8, "rev-vdW-DF2": 7.6, "RPBE": null}, "spread_in_decades": 0.2}, {"celsius": 200, "log10_per_second": {"r²SCAN+rVV10": 8.5, "HSE06-D3(BJ)": 8.7, "rev-vdW-DF2": 8.5, "RPBE": null}, "spread_in_decades": 0.2}, {"celsius": 300, "log10_per_second": {"r²SCAN+rVV10": 9.1, "HSE06-D3(BJ)": 9.2, "rev-vdW-DF2": 9.1, "RPBE": null}, "spread_in_decades": 0.1}, {"celsius": 400, "log10_per_second": {"r²SCAN+rVV10": 9.5, "HSE06-D3(BJ)": 9.6, "rev-vdW-DF2": 9.5, "RPBE": null}, "spread_in_decades": 0.1}]}]}, "notes": ["A separate search over sites and conformers found no product of this equation alone that lies more than 0.05 eV below this path's.", "HSE06-D3(BJ)'s exact exchange is on VASP's coarser grid (PRECFOCK = Fast). "], "states": {"about": "All of these are r²SCAN+rVV10's, unless a key names another method. An atom's number is its place in the cell, and a bonded neighbour is any atom within about 1.3 times the sum of the covalent radii, which at a saddle can be a mere contact. Energies count from the surface before the step, with any arriving gas far away. An imaginary wavenumber is from DFT's curvature along a direction that the optimiser's model gave, so its size is roughly a lower limit. Stiff vibrations are the harmonic ones above 1300 cm⁻¹, of the atoms around the reacting bonds alone. A slab's gap and edges are those of the whole thin slab at its k-points, surface states and underside included, so they aren't the material's own. Where a molecule has no bound empty level, its LUMO is a state of its box. The dipole is the whole cell's, and is positive where its positive end is on top. Bader's charges are from VASP's smooth valence density, in basins that critic2 found, and in tests lay up to 0.23 e from those of our DFT code (about 6% of Si's, and 10% of H's). ", "in_order": [{"state": "the surface before the step", "is": "a minimum", "energy_eV": 0.0, "lengths_Å": {"H140–Cl154": 2.9, "Si153–O121": 2.46, "O121–H140": 0.97, "Si153–Cl154": 2.07}, "stiff_vibrations_per_cm": [3678], "bonded_neighbours_Å": {"O121": "H140 0.97, Al107 1.82, Al100 1.88", "H140": "O121 0.97", "Si153": "O128 1.61, O114 1.63, Cl154 2.07, Cl155 2.09", "Cl154": "Si153 2.07"}, "bader_charges_e": {"O121": -1.5, "H140": 0.66, "Si153": 3.07, "Cl154": -0.76}, "gap_eV": {"r²SCAN+rVV10": 5.4, "HSE06-D3(BJ)": 6.18}, "band_edges_from_the_vacuum_eV": {"r²SCAN+rVV10": {"highest_filled": -6.55, "lowest_empty": -1.14}, "HSE06-D3(BJ)": {"highest_filled": -7.33, "lowest_empty": -1.15}}, "dipole_e_Å": 0.1}, {"state": "the path's start", "is": "a minimum", "energy_eV": 0.0, "lengths_Å": {"H140–Cl154": 2.91, "Si153–O121": 2.47, "O121–H140": 0.97, "Si153–Cl154": 2.07}}, {"state": "saddle 1", "is": "a saddle", "energy_eV": 0.29, "lengths_Å": {"H140–Cl154": 2.38, "Si153–O121": 1.84, "O121–H140": 0.97, "Si153–Cl154": 2.2}, "angles_deg": {"O121–H140–Cl154": 101, "Si153–Cl154–H140": 60, "H140–O121–Si153": 106, "Cl154–Si153–O121": 85}, "stiff_vibrations_per_cm": [3685], "bonded_neighbours_Å": {"O121": "H140 0.97, Si153 1.84, Al107 1.92, Al100 2.32", "H140": "O121 0.97", "Si153": "O128 1.63, O114 1.69, O121 1.84, Cl155 2.12, Cl154 2.20, Al100 2.54", "Cl154": "Si153 2.20"}, "bader_charges_e": {"O121": -1.51, "H140": 0.65, "Si153": 3.08, "Cl154": -0.76}, "gap_eV": {"r²SCAN+rVV10": 5.4, "HSE06-D3(BJ)": 6.23}, "dipole_e_Å": -0.09, "other_bonds_since_the_reactants": "Al100–O121 parted"}, {"state": "intermediate 1", "is": "a minimum", "energy_eV": 0.26, "lengths_Å": {"H140–Cl154": 2.36, "Si153–O121": 1.76, "O121–H140": 0.97, "Si153–Cl154": 2.26}, "other_bonds_since_the_reactants": "Al100–O121 parted"}, {"state": "saddle 2", "is": "a saddle", "energy_eV": 0.42, "lengths_Å": {"H140–Cl154": 2.04, "Si153–O121": 1.7, "O121–H140": 1.0, "Si153–Cl154": 2.83}, "angles_deg": {"O121–H140–Cl154": 134, "Si153–Cl154–H140": 50, "H140–O121–Si153": 104, "Cl154–Si153–O121": 72}, "stiff_vibrations_per_cm": [3141], "bonded_neighbours_Å": {"O121": "H140 1.00, Si153 1.70, Al107 2.03", "H140": "O121 1.00", "Si153": "O128 1.62, O114 1.65, O121 1.70, Cl155 2.02, Al100 2.54", "Cl154": "none"}, "bader_charges_e": {"O121": -1.54, "H140": 0.66, "Si153": 3.11, "Cl154": -0.75}, "gap_eV": {"r²SCAN+rVV10": 5.1, "HSE06-D3(BJ)": 5.7}, "dipole_e_Å": -0.3, "other_bonds_since_the_reactants": "Al100–O121 parted"}, {"state": "intermediate 2", "is": "a minimum", "energy_eV": 0.29, "lengths_Å": {"H140–Cl154": 1.8, "Si153–O121": 1.66, "O121–H140": 1.06, "Si153–Cl154": 3.48}, "other_bonds_since_the_reactants": "Al100–O121 parted"}, {"state": "saddle 3", "is": "a saddle", "energy_eV": 0.33, "lengths_Å": {"H140–Cl154": 1.5, "Si153–O121": 1.64, "O121–H140": 1.29, "Si153–Cl154": 3.49}, "angles_deg": {"O121–H140–Cl154": 171, "Si153–Cl154–H140": 32, "H140–O121–Si153": 106, "Cl154–Si153–O121": 52}, "imaginary_wavenumber_per_cm": 313, "bonded_neighbours_Å": {"O121": "Si153 1.64, Al107 1.97", "H140": "Cl154 1.50", "Si153": "O114 1.61, O128 1.62, O121 1.64, Cl155 2.01, Al100 2.50", "Cl154": "H140 1.50"}, "bader_charges_e": {"O121": -1.54, "H140": 0.5, "Si153": 3.14, "Cl154": -0.63}, "gap_eV": {"r²SCAN+rVV10": 5.3, "HSE06-D3(BJ)": 6.03}, "dipole_e_Å": -0.19, "other_bonds_since_the_reactants": "Al100–O121 parted"}, {"state": "the path's end", "is": "a minimum", "energy_eV": 0.19, "lengths_Å": {"H140–Cl154": 1.38, "Si153–O121": 1.62, "O121–H140": 1.49, "Si153–Cl154": 3.83}, "stiff_vibrations_per_cm": [1686], "bonded_neighbours_Å": {"O121": "Si153 1.62, Al107 1.91", "H140": "Cl154 1.38", "Si153": "O114 1.62, O121 1.62, O128 1.62, Cl155 2.02, Al100 2.48", "Cl154": "H140 1.38"}, "bader_charges_e": {"O121": -1.57, "H140": 0.46, "Si153": 3.15, "Cl154": -0.53}, "gap_eV": {"r²SCAN+rVV10": 5.42, "HSE06-D3(BJ)": 6.23}, "dipole_e_Å": -0.09, "other_bonds_since_the_reactants": "Al100–O121 parted"}, {"state": "the surface after the step", "is": "a minimum", "lengths_Å": {"Si153–O121": 1.62}, "bonded_neighbours_Å": {"O121": "Si153 1.62, Al107 1.83, Al100 2.18", "Si153": "O128 1.61, O121 1.62, O114 1.62, Cl155 2.02, Al100 2.40"}, "bader_charges_e": {"O121": -1.64, "Si153": 3.14}, "gap_eV": {"r²SCAN+rVV10": 5.37, "HSE06-D3(BJ)": 6.12}, "band_edges_from_the_vacuum_eV": {"r²SCAN+rVV10": {"highest_filled": -6.23, "lowest_empty": -0.86}, "HSE06-D3(BJ)": {"highest_filled": -7.0, "lowest_empty": -0.88}}, "dipole_e_Å": 0.34}, {"state": "the leaving gas", "is": "a molecule of HCl", "lengths_Å": {"H140–Cl154": 1.28}, "stiff_vibrations_per_cm": [2970], "bonded_neighbours_Å": {"H140": "Cl154 1.28", "Cl154": "H140 1.28"}, "bader_charges_e": {"H140": 0.28, "Cl154": -0.28}, "homo_lumo_gap_eV": {"r²SCAN+rVV10": 7.8, "HSE06-D3(BJ)": 8.31}}]}, "structures": {"about": "Positions in Å of the reacting groups and the atoms that hold them, with the vacuum along +z. The slab is periodic in its plane, so two bonded atoms may be printed a cell apart. The minima and saddles are r²SCAN+rVV10's.", "the path's start": "Al100 1.76 5.20 11.23; Al107 -0.92 4.68 11.71; O114 1.71 6.59 12.77; O121 0.68 4.32 12.49; O128 3.18 4.59 12.79; H140 1.04 3.43 12.62; Si153 2.38 5.53 13.81; Cl154 1.17 4.66 15.25; Cl155 3.69 6.42 15.18", "saddle 1": "Al100 1.84 5.23 11.12; Al107 -0.93 4.73 11.73; O114 1.58 6.48 12.56; O121 0.58 4.39 12.87; O128 3.10 4.62 12.63; H140 0.63 3.47 13.17; Si153 2.00 5.27 13.66; Cl154 1.84 3.72 15.20; Cl155 2.64 6.63 15.15", "saddle 2": "Al100 1.88 5.25 11.02; Al107 -0.94 4.71 11.77; O114 1.56 6.49 12.51; O121 0.44 4.42 13.23; O128 2.98 4.58 12.61; H140 0.51 3.60 13.79; Si153 1.87 5.27 13.57; Cl154 1.83 2.96 15.20; Cl155 2.29 6.18 15.32", "saddle 3": "Al100 1.89 5.24 10.98; Al107 -0.90 4.69 11.83; O114 1.55 6.57 12.54; O121 0.46 4.37 13.22; O128 2.95 4.61 12.57; H140 0.48 3.46 14.14; Si153 1.79 5.29 13.48; Cl154 0.71 2.50 15.27; Cl155 2.28 5.69 15.39", "the path's end": "Al100 1.89 5.23 10.98; Al107 -0.90 4.68 11.82; O114 1.55 6.58 12.59; O121 0.43 4.33 13.14; O128 2.94 4.61 12.55; H140 -0.15 3.72 14.37; Si153 1.74 5.23 13.46; Cl154 -0.78 3.18 15.48; Cl155 2.19 5.45 15.41"}, "notes_on_the_results": {"doubts": ["A form of the product in the next hollow, for which the graft has to give up one of its two anchors, lies 1.00 eV lower in r²SCAN+rVV10, and isn't counted."]}, "run_times": ["search for the lowest product with the learned potential PET-MAD and D3(BJ), 3 runs (155 to 159 atoms): 470 to 586 s each on 16 vCPUs (AMD EPYC, Intel Xeon).", "first guesses at the step's saddles with the learned potential PET-MAD and D3(BJ), 3 runs (155 to 159 atoms): 511 to 821 s each on 16 vCPUs (AMD EPYC, Intel Xeon).", "relaxations with a learned potential, and not DFT, 3 runs (153 to 157 atoms): 21 to 42 s each on one shared H100.", "checks of the proposed structures with the learned potential PET-MAD and D3(BJ), 4 runs (155 to 159 atoms): 29 to 298 s each on 8 vCPUs (AMD EPYC, Intel Xeon).", "r²SCAN+rVV10 relaxation in VASP, with the learned potential PET-MAD choosing the steps (154 atoms): 700 s on 16 vCPUs (AMD EPYC).", "r²SCAN+rVV10 single point in VASP, after a rough start in RPBE, 26 runs (153 to 157 atoms): 232 to 1,081 s each on 32 vCPUs (AMD EPYC, Intel Xeon).", "r²SCAN+rVV10 relaxation of a molecule in VASP, with the learned potential PET-MAD choosing the steps, 2 runs (2 to 5 atoms): 60 to 163 s each on 8 vCPUs (AMD EPYC).", "r²SCAN+rVV10 single point of a molecule in VASP, after a rough start in RPBE, 2 runs (2 to 5 atoms): 91 to 117 s each on 8 vCPUs (AMD EPYC).", "r²SCAN+rVV10 relaxation in VASP, with the learned potential PET-MAD choosing the steps, 18 runs (153 to 157 atoms): 283 to 790 s each on 32 vCPUs (AMD EPYC, Intel Xeon).", "relaxations with the learned potential PET-MAD and D3(BJ), 3 runs (153 to 157 atoms): 43 to 205 s each on 16 vCPUs (AMD EPYC, Intel Xeon).", "search for the step's paths with the learned potential PET-MAD and D3(BJ) (155 atoms): 10,080 s on 16 vCPUs (AMD EPYC).", "searches for saddles and their ends with a learned potential, and not DFT, 3 runs (155 atoms): 26 to 198 s each on one shared H100.", "turning groups about their bonds, with no energies: 3 s on 4 vCPUs (Intel Xeon).", "r²SCAN+rVV10 search for saddles and their ends in VASP, with the learned potential PET-MAD choosing the steps (155 atoms): 13,793 s on 32 vCPUs (Intel Xeon).", "rev-vdW-DF2 single point of a molecule in VASP, after a rough start in RPBE (2 atoms): 68 s on 8 vCPUs (Intel Xeon).", "RPBE single point of a molecule in VASP, after a rough start in RPBE (2 atoms): 31 s on 8 vCPUs (Intel Xeon).", "HSE06-D3(BJ) single point of a molecule in VASP, after a rough start in RPBE (2 atoms): 44 s on 8 vCPUs (Intel Xeon).", "rev-vdW-DF2 single point in VASP, after a rough start in RPBE, 6 runs (153 to 155 atoms): 178 to 361 s each on 16 vCPUs (AMD EPYC, Intel Xeon).", "RPBE single point in VASP, after a rough start in RPBE, 6 runs (153 to 155 atoms): 159 to 373 s each on 16 vCPUs (AMD EPYC, Intel Xeon).", "HSE06-D3(BJ) single point in VASP, after a rough start in RPBE, 6 runs (153 to 155 atoms): 623 to 973 s each on 32 vCPUs (AMD EPYC, Intel Xeon).", "r²SCAN+rVV10 force constants by finite differences in VASP, 6 runs (153 to 155 atoms): 4,731 to 6,424 s each on 32 vCPUs (AMD EPYC, Intel Xeon).", "r²SCAN+rVV10 force constants by finite differences in VASP (2 atoms): 615 s on 8 vCPUs (Intel Xeon)."]}